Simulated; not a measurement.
{"film": "amorphous In–Zn oxide (In:Zn = 2:1)", "defect": "one added H", "method": "Plane-wave PAW DFT in VASP 6.6.1, with the potentials In_d, Ga_d_GW, Zn, O and H, at 450 eV, in a periodic amorphous cell of about 72 metal atoms, made self-consistent at the one k-point (¼, ¼, ¼). Each run begins with a rough one in PBEsol, which in a charged cell gives a BRMIX warning, as it starts from neutral atoms. Every run is a single point at a structure that r²SCAN relaxed in our DFT code, in a cell that a learned potential had quenched. A defect's structure is a minimum from a search about one site. It needn't be the lowest there, nor its charge the stable one. The cell has one defect for about 100 O, and a uniform background cancels any charge. Its O are matched to the perfect film's by the least movement, which also names any vacant site, and a distance from the defect is from the nearest of that site and its H. r²SCAN and LAK are meta-GGAs, and HSE06 is a screened hybrid. A quadrupole coupling, as NMR sees it, is C_Q = eQV_zz/h, where V_zz is the largest principal value in size of the electric field gradient at the nucleus, with the atoms at rest and no spin. η is that tensor's asymmetry, from 0 to 1, and near 1 the sign of C_Q means little. Q is 2.85783 for ²H, −25.58 for ¹⁷O, 772 for ¹¹⁵In, 107 for ⁷¹Ga and 122 for ⁶⁷Zn, in mb (Pyykkö, Mol. Phys. 116, 1328, 2018), the last good to 8%. The cores are frozen, so their polarisation is left out. The atoms described are any H, any hydroxyl's O, the nearest metal to any H on metal and, where electrons are trapped, the nearby metal or pair of metals whose spheres gain most s electrons in r²SCAN. Beside an H, those must also match the metals that hold the electrons in our DFT code. If that leaves no O or no metal, the most changed one is added, which is that within 4 Å whose 1s level the defect moves most, up or down. In, Ga and Zn count as bonded to O within 2.65, 2.35 and 2.5 Å, and to H within 2.45, 2.2 and 2.25, and H to O within 1.3.", "film's_making": "The film is modelled by 8 cubic, periodic and stoichiometric cells of 168 atoms, with no surface and no hydrogen of their own. A learned potential cooled each from a melt, at 30 K/ps from 1,900 to 700 K, at no pressure. Most compositions were cooled more slowly, but those like this one then tend to crystallise. r²SCAN relaxed the cells to zero pressure, though a cube keeps a shear stress of about 1 GPa, and aged them: it put a vacancy (neutral, and +2) or a proton at each O, or a hydride beside each metal atom, relaxed, undid that and relaxed again, and kept any form that was over 0.04 eV lower with no O–O or metal–metal bond. A wider search can still find lower ones. A sputtered or ALD film isn't made so, and its structure may differ.", "known_errors": "Against PySCF's r²SCAN with all electrons in 11 small molecules, the gradients at In, Ga and Zn were on average 10 to 12% too small with the usual potentials, and 2 to 4% with semicore ones, which free the next s and p shells. With either they were about 4% too small at O, and 3% too large at H. In four cells of amorphous InGaZnO₄, semicore potentials raised In's by 10%, Ga's by 9% and Zn's by 4%. No value here is corrected for that. In five defects' cells with the usual potentials, a cutoff of 600 eV or four k-points moved an element's in r²SCAN by under 1% on average. No larger cell was tried, and no second code has repeated a film.", "lab_check": "Against seven measured couplings of Zn, Ga and O in crystalline oxides and hydroxides, r²SCAN's median miss was 20%, which misses our bar of 15%, LAK's 20% and HSE06's 18%. r²SCAN's were 20 to 26% too small at three Ga, 43% at the one Zn, and up to 17% too large at three O. With semicore potentials, which we tried afterwards, its median miss was 18%. We found none at In or H, or in a film.", "series": "Quadrupole couplings: added H atoms in amorphous In–Zn oxide (In:Zn = 2:1)", "cell": {"name": "cell 8, site 113, from a search of the whole cell", "atoms_with_no_defect": "In48 Zn24 O96", "side_Å": 13.08, "film's_density_g/cm³": 6.48}, "charge": "−1", "hydrogen_is": "a hydroxyl", "atoms_within_4_Å_of_the_defect_or_described_below,_by_their_numbers_in_this_cell,_xyz_in_Å": "H 168: 0.00 0.00 0.00; O 128: -0.82 0.52 0.12; O 132: 1.78 -0.65 -0.25; Zn 69: -2.23 -0.66 -0.63; In 44: -0.10 2.27 -1.01; Zn 51: 0.89 -2.32 -0.88; O 131: -1.15 -2.36 -0.62; In 40: 1.73 -1.20 1.77; O 87: -0.27 -1.45 2.52; In 16: 1.91 2.24 1.02; In 47: -1.02 0.40 2.99; O 144: 1.88 0.78 2.56; O 139: 0.52 1.54 -2.88; O 130: 0.73 -1.60 -2.81; O 119: -2.31 0.25 -2.40; O 164: -0.77 2.37 2.40; O 113: 1.22 -3.24 0.87; In 22: -0.60 -0.14 -3.54; In 15: -0.80 -3.30 1.55", "about_this_form": ["Unlike most, this form came from a search of the whole cell, and its H lies within 3.5 Å of the site.", "Its H is bonded as at charge +1, and metals nearby trap the two further electrons. Except in Ga-rich films with no In, such forms nearly always lie over their site's form at +1 in HSE06, even with the Fermi level at the conduction edge.", "The film doesn't go back once this defect is undone, so its changes include a lasting rearrangement."], "nuclei": [{"nucleus": "²H of atom 168", "is": "a hydroxyl's H", "neighbours_(and_how_many_O_each_metal_has)": "nearest O at 0.980 and 1.91 Å; its O has Zn at 1.98 Å (4 O), In at 2.21 Å (3 O)", "C_Q_MHz": {"r²SCAN": 0.25, "LAK": 0.249, "HSE06": 0.251}, "η": {"r²SCAN": 0.04, "LAK": 0.04, "HSE06": 0.04}}, {"nucleus": "¹⁷O of atom 128", "is": "a hydroxyl's O", "neighbours_(and_how_many_O_each_metal_has)": "Zn at 1.98 Å (4 O), In at 2.21 Å (3 O); H at 0.980 Å", "from_the_defect_Å": 0.98, "in_the_perfect_film": "Zn at 1.96 Å (4 O), In at 2.07 Å (5 O), In at 2.18 Å (5 O)", "moved_from_there_Å": 0.27, "in_the_perfect_film_in_r²SCAN": {"C_Q_MHz": -4.72, "η": 0.89}, "C_Q_MHz": {"r²SCAN": -5.46, "LAK": -5.84, "HSE06": -5.47}, "η": {"r²SCAN": 0.75, "LAK": 0.65, "HSE06": 0.77}}, {"nucleus": "¹¹⁵In of atom 44", "is": "a metal with a share of the trapped electrons", "neighbours": "O at 2.10, 2.12 and 2.21 Å; nearest metal In at 2.85 Å", "from_the_defect_Å": 2.49, "in_the_perfect_film": "O at 2.07, 2.08, 2.10, 2.18 and 2.34 Å; nearest metal Zn at 3.04 Å", "moved_from_there_Å": 0.76, "s_electrons_gained_in_r²SCAN": 0.14, "in_the_perfect_film_in_r²SCAN": {"C_Q_MHz": -239, "η": 0.19}, "C_Q_MHz": {"r²SCAN": -302, "LAK": -314, "HSE06": -322}, "η": {"r²SCAN": 0.15, "LAK": 0.15, "HSE06": 0.15}}, {"nucleus": "¹¹⁵In of atom 16", "is": "a metal with a share of the trapped electrons", "neighbours": "O at 2.12, 2.12 and 2.18 Å; nearest metal In at 2.85 Å", "from_the_defect_Å": 3.11, "in_the_perfect_film": "O at 2.03, 2.08, 2.10 and 2.15 Å; nearest metal In at 3.07 Å", "moved_from_there_Å": 0.66, "s_electrons_gained_in_r²SCAN": 0.07, "in_the_perfect_film_in_r²SCAN": {"C_Q_MHz": -329, "η": 0.48}, "C_Q_MHz": {"r²SCAN": 254, "LAK": 257, "HSE06": 267}, "η": {"r²SCAN": 0.47, "LAK": 0.52, "HSE06": 0.47}}], "other_atoms_within_4_Å": {"columns": "the atom (and its neighbours), its distance from the defect in Å, C_Q in MHz in the perfect film in r²SCAN, the same here in r²SCAN, LAK and HSE06, and η here in r²SCAN", "rows": ["O 132 (In2Zn, was In3Zn) 1.91 -1.95 2.46 2.29 2.58 0.71", "Zn 69 (4 O) 2.41 11.9 10.6 10.8 10.7 0.85", "Zn 51 (5 O, was 4 O) 2.64 30.9 22.2 22.7 22.4 0.39", "O 131 (In2Zn2) 2.70 1.89 1.92 1.78 2.00 0.75", "In 40 (6 O) 2.75 -138 -152 -151 -160 0.97", "O 87 (In3) 2.92 3.11 3.64 3.29 3.92 0.96", "In 47 (4 O, was 5 O) 3.18 129 -192 -191 -202 0.46", "O 144 (In3) 3.27 4.35 4.30 4.00 4.55 0.20", "O 139 (In3) 3.31 3.49 4.32 3.90 4.63 0.33", "O 130 (In2Zn2) 3.31 1.58 2.29 2.09 2.47 0.54", "O 119 (In3Zn) 3.34 3.02 -2.09 -1.99 -2.15 0.81", "O 164 (In2Zn, was In2Zn2) 3.46 3.21 3.94 3.73 4.15 0.32", "O 113 (In3Zn) 3.57 -2.44 -2.46 -2.26 -2.63 0.95", "In 22 (5 O) 3.59 228 -90 -91 -93 0.31", "In 15 (6 O) 3.73 47 106 106 111 0.81"]}, "run_times": ["r²SCAN ground state, with core levels and field gradients, in VASP, 2 runs (168 to 169 atoms): 753 to 1,093 s each on 16 vCPUs (AMD EPYC).", "LAK ground state, with core levels and field gradients, in VASP (169 atoms): 1,076 s on 16 vCPUs (AMD EPYC).", "HSE06 ground state, with core levels and field gradients, in VASP (169 atoms): 3,268 s on 16 vCPUs (AMD EPYC)."]}